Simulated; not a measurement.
{"formula": "Ca5Y3Mn3Ti5O24", "space_group": "P1", "property": "Bader charges", "method": {"name": "r²SCAN+U (U = 1.7 eV on Mn and 1.4 eV on Ti), with Bader's analysis of the density", "program": "our DFT code", "known_error": "In our tests on over 100 crystals, our DFT code's and VASP's mean charges of an element differed by 0.01 e in the median, and by about 0.3 e at most, in perchlorates, where our DFT code's match a calculation with all the electrons."}, "notes": ["Sites are numbered by element in the order of the structure's list, and are given only where an element's atoms differ by 0.05 e or more.", "A Bader charge is not an oxidation state: in a salt it's usually smaller, and in an alloy it also counts how the atoms share the space.", "Our own script averages the atoms' charges, and gives any maximum of the density on a bond between two like atoms of a non-metal or metalloid to those atoms.", "The remaining notes are on the crystal's structure and ground state.", "In our tests on oxides, the gap in r²SCAN with a U missed measured ones by 0.5 eV on average, and was about as often too wide as too narrow.", "r²SCAN+U can choose the wrong magnetic order, or give one to a crystal that really has none."], "caution": "The crystal's structure or ground state is in some doubt; see the notes after the results.", "structure": {"cell": {"a": 5.338, "b": 5.558, "c": 15.143, "alpha": 90.11, "beta": 90.16, "gamma": 90.49}, "sites": [["Ca", "1a", 0, 0, 0], ["Ca", "1a", -0.008, 0.9932, 0.4957], ["Ca", "1a", 0.472, 0.4981, 0.4964], ["Ca", "1a", 0.4905, 0.3997, 0.7446], ["Ca", "1a", 0.9737, 0.8977, 0.7438], ["Y", "1a", 0.471, 0.5107, 0.0009], ["Y", "1a", 0.5006, 0.3722, 0.2461], ["Y", "1a", 0.9655, 0.8727, 0.2466], ["Mn", "1a", 0.4761, 0.938, 0.372], ["Mn", "1a", 0.4827, 0.9428, 0.1223], ["Mn", "1a", 0.9875, 0.4383, 0.1215], ["Ti", "1a", 0.4898, 0.9593, 0.8725], ["Ti", "1a", 0.4823, 0.9516, 0.6191], ["Ti", "1a", 0.9772, 0.4537, 0.8719], ["Ti", "1a", 0.9912, 0.4386, 0.3724], ["Ti", "1a", 0.9786, 0.4494, 0.6207], ["O", "1a", 0.063, 0.4648, 0.7474], ["O", "1a", 0.0914, 0.473, 0.2461], ["O", "1a", 0.1711, 0.7448, 0.3921], ["O", "1a", 0.1897, 0.7325, 0.601], ["O", "1a", 0.1969, 0.7276, 0.8971], ["O", "1a", 0.1999, 0.7492, 0.0975], ["O", "1a", 0.275, 0.2327, 0.6009], ["O", "1a", 0.2815, 0.2615, 0.3918], ["O", "1a", 0.2855, 0.2596, 0.0987], ["O", "1a", 0.29, 0.2404, 0.8976], ["O", "1a", 0.3787, 0.971, 0.2501], ["O", "1a", 0.4033, 0.9647, 0.7476], ["O", "1a", 0.5626, 0.9176, 0.4958], ["O", "1a", 0.5778, 0.9112, 0.9943], ["O", "1a", 0.6931, 0.6528, 0.6422], ["O", "1a", 0.6917, 0.6459, 0.8513], ["O", "1a", 0.695, 0.6258, 0.1464], ["O", "1a", 0.6966, 0.6308, 0.3395], ["O", "1a", 0.7731, 0.1528, 0.6424], ["O", "1a", 0.7744, 0.1283, 0.1514], ["O", "1a", 0.7834, 0.1473, 0.8491], ["O", "1a", 0.7853, 0.1434, 0.3438], ["O", "1a", 0.8843, 0.4148, 0.9953], ["O", "1a", 0.8982, 0.4177, 0.4968]], "relaxed_in": "r²SCAN+U (U = 1.7 eV on Mn and 1.4 eV on Ti)", "starting_structure": "a calculated one from the Materials Project"}, "values": {"mean_charges_e": {"Ca": 1.6, "Y": 2.24, "Mn": 1.82, "Ti": 2.37, "O": -1.33}, "charges_of_unlike_sites_e": {"O1": -1.33, "O2": -1.34, "O3": -1.33, "O4": -1.33, "O5": -1.35, "O6": -1.33, "O7": -1.33, "O8": -1.33, "O9": -1.34, "O10": -1.35, "O11": -1.31, "O12": -1.33, "O13": -1.31, "O14": -1.32, "O15": -1.33, "O16": -1.32, "O17": -1.35, "O18": -1.38, "O19": -1.33, "O20": -1.35, "O21": -1.32, "O22": -1.36, "O23": -1.33, "O24": -1.32}, "mean_basin_volumes_Å3": {"Ca": 11.3, "Y": 12.0, "Mn": 7.5, "Ti": 6.7, "O": 12.5}}, "ground_state": {"method": "r²SCAN+U", "program": "our DFT code", "energy_above_hull_meV_per_atom": 15, "magnetic_order": "ferromagnetic", "kind_of_order_is_decided_in_this_method": false}, "notes_on_the_results": {"notes": ["The remaining notes are on the crystal's structure and ground state.", "The magnetic order is undecided, since the lowest states are too close to rank with confidence."]}, "run_times": {"this_property": ["Our DFT code, r²SCAN+U single point with Bader charges (40 atoms, 128 k-points, spin-polarised): 5.2 min on 16 vCPUs (AMD EPYC)."]}}